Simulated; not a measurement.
{"formula": "AgZnF5", "space_group": "P-1", "property": "refractive index and optical absorption", "method": {"name": "r²SCAN by independent particles, moved to HSE06's gap, without excitons, local fields, phonons or spin–orbit coupling", "program": "dft", "known_error": "In our tests on 54 crystals with direct gaps over 1.2 eV, it missed the refractive index measured below the gap by 3% on average, while Abbe numbers were about a quarter too high, and absorption near the edge was often only half the measured."}, "notes": ["The onsets share the error of HSE06's gap. In our one test on a compound with trivalent Cu, Ag or Au, the mixed-valent AgO, HSE06's gap was a few tenths of an eV narrower than the measured one, though it often overstates other metals' gaps between d levels.", "Coordinates of k are in the reciprocal axes of the conventional cell.", "The remaining notes are on the crystal's structure and ground state.", "In our tests on oxides and fluorides of Cu or Ag that is beyond divalent, the gap in r²SCAN was typically 45 to 65% narrower than HSE06's, which may itself be too wide."], "caution": "Some of these results are doubtful; see the notes after them.", "structure": {"cell": {"a": 5.007, "b": 6.095, "c": 7.124, "alpha": 100.56, "beta": 88.02, "gamma": 100.27}, "sites": [["Ag", "1a", 0, 0, 0], ["Ag", "1g", 0, 0.5, 0.5], ["Zn", "2i", 0.4795, 0.325, 0.8215], ["F", "2i", 0.2177, 1.0266, 0.7694], ["F", "2i", 0.1797, 0.46, 0.7225], ["F", "2i", 0.2612, 0.8521, 0.0979], ["F", "2i", 0.3127, 0.3729, 0.0825], ["F", "2i", 0.3344, 0.6844, 0.4324]], "relaxed_in": "r²SCAN", "starting_structure": "a calculated one from the Alexandria database"}, "values": {"refractive_index_at_long_wavelengths": 1.86, "electronic_permittivity": 3.45, "refractive_index_at_589_nm": 2.11, "refractive_index_at_589_nm_by_polarisation": {"at 38° from b": 1.65, "at 46° from a": 2.11, "at 44° from a": 2.48}, "birefringence_at_long_wavelengths": 0.578, "birefringence_at_589_nm": 0.835, "abbe_number": null, "onset_of_direct_absorption_at_1_per_μm_eV": 2.23, "onset_above_band_gap_eV": 0.13, "onset_of_direct_absorption_at_10_per_μm_eV": 2.83, "direct_absorption_at_589_nm_per_μm": 0, "efficiency_of_an_ideal_solar_cell_0.5_μm_thick_by_direct_absorption_percent": 16.4}, "ground_state": {"method": "r²SCAN", "program": "dft", "energy_above_hull_meV_per_atom": 46, "magnetic_order": "none"}, "notes_on_the_results": {"notes": ["Every transition is moved up by 1.36 eV, which makes the least direct gap 2.23 eV, as in HSE06. The band gap in HSE06 is 2.11 eV, and without phonons nothing is absorbed between the two.", "The transition across r²SCAN's least direct gap, at a point near k = (0.38, 0.06, −0.38), is weak: its Kane energy 2|p|²/m is 0.05 eV, as a mean over polarisations. No transition at that point up to 3.0 eV higher has a mean Kane energy of 1 eV.", "Some polarisation reaches 1 per μm at 2.23 eV, and at 2.35 eV all of them do, a spread of 0.11 eV. The first polarisation lies at 22° from c and the last nearly perpendicular to the ac plane, 84° apart.", "Up to 9 eV, the mean ε₂, smoothed by 0.1 eV, has peaks of 5.9 at 3.6 eV, 2.4 at 5.5 eV and 1.2 at 7.3 eV.", "The mean index rises by 0.1721 from 656 to 486 nm, for an Abbe number of 6.4, which doesn't count, since the crystal absorbs at or near those wavelengths.", "Sunlight (AM1.5G) offers 12.3 mA/cm² above the band gap of 2.11 eV, of which a film 500 nm thick on a mirror, with no reflection at its front, absorbs 9.9 by direct transitions. With only the radiative loss of a perfect absorber with that gap, a film's efficiency would be 16.4%. That is as uncertain as the absorption near the edge.", "The shift exceeds the gap that it corrects, so the strength of the absorption near the edge is uncertain.", "In hindsight, the test on AgO probably shows no error of HSE06's."]}, "run_times": {"this_property": ["HSE06 single point with band energies (14 atoms, 90 k-points, bands at 7 k-points): 36 s on 16 vCPUs (AMD EPYC).", "r²SCAN single point with independent-particle optics (14 atoms, 160 k-points, 111 bands, k·p interpolation between the k-points): 33 s on 16 vCPUs (AMD EPYC).", "r²SCAN single point with independent-particle optics (14 atoms, 160 k-points, 1 k-point for the optics, 19 empty bands): 13 s on 16 vCPUs (AMD EPYC).", "Together these used 22 vCPU-minutes."]}}